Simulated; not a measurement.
{"formula": "AlZr6N4", "space_group": "Cmcm", "property": "electric field gradients and quadrupole couplings", "method": {"name": "r²SCAN", "program": "dft", "known_error": "In our tests on 74 crystals, 83 quadrupole couplings of various elements lay typically 10% from the measured ones, and within 25% four times in five, though small ones can be far off."}, "notes": ["The gradients are for atoms at rest. Vzz is the tensor's principal value of largest size. A coupling is the size of eQVzz/h, for the isotope's tabulated quadrupole moment Q (Stone, IAEA, INDC(NDS)-0833, 2021). A site's number counts its element's sites in the structure's order."], "structure": {"cell": {"a": 3.317, "b": 11.029, "c": 17.318}, "sites": [["Al", "4c", 0, 0.1629, 0.25], ["Zr", "4a", 0, 0, 0], ["Zr", "4c", 0, 0.8595, 0.25], ["Zr", "8f", 0, 0.2761, 0.0826], ["Zr", "8f", 0, 0.4617, 0.6482], ["N", "8f", 0, 0.0922, 0.6182], ["N", "8f", 0, 0.3613, 0.5368]], "relaxed_in": "r²SCAN", "starting_structure": "a calculated one from the Alexandria database"}, "values": {"sites": {"Al": {"Vzz_1e21_V_per_m2": 1.71, "asymmetry": 0.02, "Vzz_axis": "along a", "isotope": "27Al", "quadrupole_coupling_size_MHz": 6.08, "highest_NQR_line_MHz": 1.82}, "Zr1": {"Vzz_1e21_V_per_m2": -5.24, "asymmetry": 0.18, "isotope": "91Zr", "quadrupole_coupling_size_MHz": 22.3, "highest_NQR_line_MHz": 6.65}, "Zr2": {"Vzz_1e21_V_per_m2": 6.49, "asymmetry": 0.79, "isotope": "91Zr", "quadrupole_coupling_size_MHz": 27.6, "highest_NQR_line_MHz": 7.57}, "Zr3": {"Vzz_1e21_V_per_m2": -1.44, "asymmetry": 0.08, "isotope": "91Zr", "quadrupole_coupling_size_MHz": 6.13, "highest_NQR_line_MHz": 1.84}, "Zr4": {"Vzz_1e21_V_per_m2": 2.85, "asymmetry": 0.01, "isotope": "91Zr", "quadrupole_coupling_size_MHz": 12.1, "highest_NQR_line_MHz": 3.64}, "N1": {"Vzz_1e21_V_per_m2": 0.34, "asymmetry": 0.57, "isotope": "14N", "quadrupole_coupling_size_MHz": 0.168, "highest_NQR_line_MHz": 0.15}, "N2": {"Vzz_1e21_V_per_m2": -0.8, "asymmetry": 0.15, "isotope": "14N", "quadrupole_coupling_size_MHz": 0.395, "highest_NQR_line_MHz": 0.312}}}, "ground_state": {"method": "r²SCAN", "program": "dft", "energy_above_hull_meV_per_atom": 51, "magnetic_order": "none"}, "notes_on_the_results": {"notes": ["By Löwdin's projections, Al's p orbital along the axis of Vzz holds 0.76 electrons, and the two across it 0.92 each on average. These counts move charge from anions to cations, so they compare only between sites with like neighbours, and to about 0.03 electron. In our tests an imbalance of under 0.2 electron followed the gradient poorly.", "At Zr1, Zr2, Zr3, Zr4, N1 and N2, a coarser mesh of k-points may change the gradient by up to a quarter, or by 0.04 × 10²¹ V/m² where it is small."]}, "run_times": {"this_property": ["r²SCAN single point with electric field gradients, 2 runs (22 atoms): 16 s (300 k-points) and 33 s (588 k-points) on 16 vCPUs (AMD EPYC).", "r²SCAN single point (22 atoms, 300 k-points): 29 s on 16 vCPUs (AMD EPYC).", "Together these used 21 vCPU-minutes."]}}